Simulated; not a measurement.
{"formula": "AgZn2GaO4", "space_group": "I-42m", "property": "point defect", "of": {"defect": "Ag vacancy"}, "method": {"name": "HSE06 supercell at one k-point, with the atoms held where r²SCAN left them after a search in PBEsol, and corrected for its size", "program": "VASP 6.6.1, with our DFT code for the band gap and the permittivities, and pydefect 0.10.1 for the correction", "known_error": "This sort of defect wasn't checked systematically, but donors' levels deeper than 0.1 eV were 0.3 eV from measured ones on average, and anion vacancies' 0.5 eV; it binds localised holes less deeply than our study in r²SCAN, by up to 2 eV in the widest gaps."}, "notes": ["Charges from +1 to −1 were calculated, in a supercell of 64 atoms whose images lie 9.7 Å apart. There, at one mean-value k-point, away from Γ, VASP relaxed eight defect structures with PBEsol, and then, with r²SCAN, the best at each charge that the defect held. A relaxation stops, often at its first step in the second functional, once it is predicted to gain under 4 meV more in the first or 8 meV in the second, and that gain is counted. One that runs out of steps may have up to 50 meV left. The size correction (after Kumagai and Oba) uses a static permittivity of 9.4 to 10.9 by axis.", "The remaining notes are on the crystal's structure and ground state.", "r²SCAN puts Cu's and Ag's filled d levels too high, so such a compound's gap is typically 0.8 to 1.5 eV too narrow, and can close."], "caution": "Some of these results are doubtful; see the notes after them.", "values": {"host_band_gap_eV": 1.65, "stable_charges": [0, -1], "further_charges_may_be_stable": true, "transition_levels": [{"charges": "0/-1", "above_valence_band_eV": null, "below_conduction_band_eV": null}]}, "structure": {"cell": {"a": 4.84, "c": 8.588}, "sites": [["Ag", "2a", 0, 0, 0], ["Zn", "4d", 0, 0.5, 0.25], ["Ga", "2b", 0, 0, 0.5], ["O", "8i", 0.2091, 0.2091, 0.3637]], "relaxed_in": "r²SCAN", "starting_structure": "a calculated one from the Alexandria database"}, "ground_state": {"method": "r²SCAN", "program": "our DFT code", "energy_above_hull_meV_per_atom": 79, "magnetic_order": "none"}, "notes_on_the_results": {"notes": ["VASP then ran HSE06 on two of the defect's structures and on the perfect cell, with the atoms held. Those are the states that were stable in r²SCAN or might become so, and the hybrid hasn't tested any other charge. The valence-band top is the perfect cell's highest level, moved by r²SCAN's step from its k-point to the true top, and the gap of 1.6 eV is HSE06's by our DFT code.", "As the Fermi level rises through the gap, the defect's charge goes from 0 to −1. (0/−1) isn't settled: at a charge of 0, the study in r²SCAN, with self-interaction taken out, traps its hole, and the hybrid binds it less than that study does, and by under 0.6 eV if at all, on a structure from that study. It isn't known whether the defect can turn positive.", "Counting from the valence-band top, the study from r²SCAN's energies, in the same gap, has (0/−1) at 0.84 eV. That study's energy at a charge of 0 isn't plain r²SCAN's, whose self-interaction tends to spread a carrier. The trapped hole's energy is taken from its orbital, as calculated in the same structure without that carrier.", "At a charge of −1, its 4 nearest O (at first 2.31 Å away) move about 0.05 Å inwards.", "With self-interaction taken out, the study in r²SCAN traps a hole 0.84 eV from the valence-band top, at a charge of 0. Methods can differ by half an eV or more on such a carrier, even on one structure.", "These further numbers aren't settled. A state at a charge of 0 isn't counted, since a carrier is bound less than in r²SCAN with its self-interaction taken out. If it is counted, then by HSE06's own states, at 0 and −1, (0/−1) lies 0.48 eV above the valence-band top. The energy of so spread a hole depends on the cell. At its one k-point, the perfect crystal's highest filled level lies 0.04 eV below the valence-band top, and the hole gains up to 0.16 eV by exchange with itself.", "No starting structure put a second hole into the first one's distortion, so a state with two may lie lower than any here, which would deepen its level or add one.", "The study in r²SCAN has these doubts, which the hybrid hasn't tested. With the Fermi level at the valence-band top, Zn on Ag's site and a distant vacancy of Zn together cost 0.5 eV less, so there this vacancy may turn into such a pair."]}, "run_times": {"this_property": ["Our DFT code, r²SCAN single point (8 atoms, 5×5×5 k-mesh): 4 s on 4 vCPUs (AMD EPYC 9R45).", "Our DFT code, HSE06 single point (8 atoms, 6×6×6 k-mesh): 22 s on 16 vCPUs (AMD EPYC).", "Our DFT code, r²SCAN single point with band energies (8 atoms, 6×6×6 k-mesh, bands at 4 k-points): 7 s on 4 vCPUs (AMD EPYC).", "Our DFT code, r²SCAN DFPT Γ-point phonons, permittivity and Born charges with their ground state (8 atoms, 432 k-points, 12×12×12 k-mesh for the density and further k-points of its own for the field's response): 2.1 min on 16 vCPUs (AMD EPYC).", "pydefect, finite-size charge corrections, 12 runs: 2 to 3 s each on 4 vCPUs, summing to 25 s.", "Its runs, timed or not, include those on the perfect crystal, and the semilocal search for the defect's structures."]}}